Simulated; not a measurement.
{"material": "amorphous Zr₈₇Y₁₃ oxide", "nominal_atomic_percent": {"O": 65.93, "Y": 4.43, "Zr": 29.64}, "how_its_cells_were_made": "The learned potential PET-MAD-S 1.6 cooled 6 melts of about 99 atoms (starting temperature 3600 to 4400 K) at 80 to 830 K/ps, with its pressure corrected to DFT's, to 45% of their starting temperature, and then to 300 K in a few ps. VASP, in r²SCAN+rVV10 without spin, then relaxed each glass's atoms and volume at 0 K. Springs kept the hot anions from pairing. So fast a quench leaves more disorder than a real glass has, and the composition may really crystallise or unmix.", "cell": "Number 6 of 6. One cell's values scatter about the glass's.", "atoms_in_the_cell": {"O": 66, "Y": 4, "Zr": 30}, "structure": {"method": "A learned potential's quench, last relaxed in r²SCAN+rVV10 by our DFT code.", "cubic_cell_side_angstrom": 10.571, "positions_angstrom": {"O": [[9.96, 3.25, 5.01], [3.84, 2.7, 8.44], [0.24, 7.23, 4.17], [7.24, 10.55, 4.71], [8.35, 5.17, 4.08], [8.43, 7.58, 2.53], [6.94, 7.62, 4.4], [3.81, 3.6, 2.76], [0.16, 10.32, 8.33], [1.39, 0.46, 4.25], [8.73, 9.61, 0.41], [7.15, 0.65, 1.88], [5.32, 2.59, 0.78], [2.77, 8.83, 10.45], [10.28, 7.27, 7.13], [0.6, 7.61, 1.66], [8.36, 5.29, 6.63], [4.09, 1.01, 3.16], [5.32, 9.18, 3.04], [5.52, 0.71, 7.66], [10.48, 1.34, 10.23], [9.87, 5.4, 1.91], [0.19, 5.74, 10.05], [2.75, 6.26, 8.56], [2.78, 8.9, 2.65], [7.91, 4.74, 9.28], [5.52, 4.8, 10.09], [2.99, 4.05, 10.3], [8.22, 1.74, 6.59], [4.84, 6.0, 2.87], [7.71, 8.25, 6.82], [9.04, 3.02, 1.09], [3.96, 6.88, 5.43], [6.46, 8.61, 0.88], [7.7, 1.69, 9.91], [5.84, 8.84, 8.96], [5.4, 2.86, 4.81], [0.61, 10.31, 1.53], [5.18, 9.1, 6.3], [8.11, 10.32, 8.42], [6.63, 4.03, 2.2], [1.8, 8.84, 5.18], [0.6, 1.77, 6.86], [10.07, 3.4, 8.77], [9.8, 10.0, 6.01], [1.98, 5.27, 4.61], [2.44, 5.87, 1.39], [4.8, 0.02, 0.08], [2.2, 1.83, 0.97], [0.96, 3.71, 2.61], [0.28, 8.28, 9.79], [10.07, 1.71, 3.0], [4.51, 6.95, 0.3], [6.02, 5.29, 5.1], [6.01, 3.46, 7.24], [8.46, 7.28, 9.36], [7.41, 6.05, 0.88], [2.71, 0.5, 9.11], [3.57, 4.34, 6.56], [9.32, 9.96, 3.29], [3.32, 0.44, 6.39], [0.76, 5.0, 7.12], [5.55, 6.29, 7.98], [2.75, 2.72, 4.96], [7.75, 2.47, 3.96], [2.4, 8.85, 7.61]], "Y": [[8.98, 7.04, 5.27], [0.64, 3.54, 0.21], [3.8, 9.65, 4.49], [1.92, 6.89, 6.4]], "Zr": [[9.35, 0.8, 1.34], [1.06, 5.87, 2.84], [7.32, 3.71, 5.78], [9.41, 8.69, 8.2], [6.91, 6.04, 2.94], [1.18, 10.16, 10.16], [9.19, 0.98, 4.75], [1.12, 3.53, 5.93], [1.32, 10.36, 6.49], [0.81, 9.1, 3.25], [5.84, 2.13, 2.87], [4.05, 4.76, 4.53], [4.08, 9.77, 8.19], [4.4, 2.27, 6.55], [1.93, 6.95, 10.25], [7.24, 3.56, 0.1], [2.23, 1.95, 3.08], [6.87, 10.29, 10.2], [9.37, 7.15, 0.75], [4.15, 4.76, 8.48], [9.5, 1.54, 8.3], [3.73, 1.88, 10.29], [4.37, 8.82, 1.25], [7.33, 9.27, 2.89], [6.96, 10.19, 6.68], [6.37, 6.83, 9.83], [9.33, 3.67, 3.02], [9.56, 5.36, 8.28], [5.81, 7.1, 6.13], [4.3, 4.86, 1.22]]}}, "density": {"method": "The volume that VASP's r²SCAN+rVV10 gave after the learned potential's quench.", "known_error": "It was 4% from the measured density (root mean square) in 45 oxide glasses and dense films.", "g_per_cm3": 5.83}, "thermal_conductivity": {"method": "Calculated by the harmonic theory of Allen and Feldman, in r²SCAN+rVV10 without spin, by our plane-wave PAW DFT code. That relaxed the cell's atoms again at its volume, to 0.003 eV/Å, and found its force constants by perturbation theory, at 500 eV and Γ. They were interpolated to 4×4×4 wavevectors, with the long-ranged forces of the Born charges. A mode's diffusivity sums its couplings to the others by the heat flux, and we gave that sum's delta function a Gaussian's standard deviation of 1.1 meV, which is four spacings of the lower half of the modes. The modes have Bose–Einstein statistics, and the structure is frozen at every temperature. Anharmonicity, the long free paths of sound waves, any electrons' heat and a film's interfaces are left out.", "known_error": "It usually reads low, and it failed its check on films. For about 55 bulk oxide glasses at room temperature, it gave a median 0.8 of the measured value, and 0.65 to 1.1 for eight in ten. About a quarter of those were measured as diffusivities, which we multiplied by our own heat capacities. For 19 oxide and nitride films the median was 0.8 too, but that range was 0.5 to 1.6, and it predicted the changes between one laboratory's films no better than assuming none. In–Zn and In–Ga–Zn oxides read 0.45 to 0.75, and no oxide of Hf or Zr could be checked. Other temperatures are nearly unchecked, and the cold values can be much lower still, as Si₃N₄'s was at 100 K.", "cautions": ["Some of these results are doubtful; see the notes after them."], "at_300_k_w_per_m_k": 1.15, "along_x_y_and_z_at_300_k_w_per_m_k": [1.13, 1.13, 1.19], "by_temperature_w_per_m_k": {"100 K": 0.545, "150 K": 0.783, "200 K": 0.953, "250 K": 1.07, "300 K": 1.15, "400 K": 1.25, "500 K": 1.31, "600 K": 1.34}, "notes_on_the_results": {"cautions": ["In this cell, the Bragg reflections are near or over our limit for a glass, so there may be some crystalline order.", "In this cell, some interpolated modes away from Γ are imaginary, and are left out."]}}, "dielectric_response": {"method": "Perturbation theory in r²SCAN+rVV10 by our DFT code, on a shifted 2×2×2 mesh, with the ions' part from the harmonic modes at Γ. One soft mode can dominate that part in a cell.", "known_error": "These weren't themselves checked against measurements. In 356 oxide cells both constants were a median 2% above those of a method in VASP, whose static constant erred by about 25% against measured oxides. That one was 1.6 to 1.8 times too high for five of nine films with much La or Zr, and only 0.4 to 0.6 of the four highest measured constants, those of Nb₂O₅, SrTa₂O₆, LaLuO₃ and a bismuth borate.", "electronic_dielectric_constant": 4.94, "static_dielectric_constant": 31.4, "mean_born_charges_e": {"O": -2.6, "Y": 4.05, "Zr": 5.19}}, "notes_on_the_results": {"remarks": ["1 of the 6 melts showed Bragg peaks at first, and ended amorphous only when cooled again, faster."]}, "run_times": ["r²SCAN+rVV10 relaxation, perturbation theory with a field and Allen–Feldman sums in our DFT code (100 atoms): 519 s on 16 vCPUs (AMD EPYC)."]}